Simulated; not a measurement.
{"formula": "Sr2SnO4", "space_group": "I4/mmm", "property": "quasiparticle band gap", "method": {"name": "G₀W₀ from r²SCAN, without phonons or spin–orbit coupling, but for the values that name the coupling", "program": "dft", "known_error": "In our tests on 25 oxides such as SnO₂, CaO and LaAlO₃, G₀W₀ from r²SCAN missed 12 measured band gaps by 0.4 eV on average, either way, and lay 0.3 above 13 edges of absorption."}, "notes": ["For the gap with spin–orbit coupling, each band edge is moved as the coupling moves it in r²SCAN.", "Excitons absorb light below this gap: by some tens of meV in a covalent semiconductor, by up to several tenths of an eV in an oxide, and by 1 to 4 eV where molecular ions or separate groups, such as NO₂⁻ or VO₄³⁻, hold them.", "The DFT code gives the quasiparticle levels, and our own scripts extrapolate them in plane waves and k-points and interpolate them onto a denser mesh of k-points.", "Coordinates of k are in the reciprocal axes of the conventional cell."], "values": {"band_gap_eV": 5.16, "gap_type": "indirect", "valence_top_at": "zone-boundary point k = (0.5, 0.5, 0)", "conduction_bottom_at": "Γ", "least_direct_gap_eV": 5.55, "least_direct_gap_at": "Γ", "numerical_error_eV": 0.07, "quasiparticle_weight_at_valence_top": 0.77, "quasiparticle_weight_at_conduction_bottom": 0.84, "gap_between_the_same_states_in_r²SCAN_eV": 3.58, "gap_between_the_same_states_with_bare_exchange_eV": 12.7, "band_gap_with_spin_orbit_eV": 5.16, "least_direct_gap_with_spin_orbit_eV": 5.54}, "measured": ["Measured on Sr2SnO4 (Cmce): optical gap 4.6 eV (roughly, at an unstated temperature, by optical absorption)."], "structure": {"cell": {"a": 4.057, "c": 12.622}, "sites": [["Sr", "4e", 0, 0, 0.3537], ["Sn", "2a", 0, 0, 0], ["O", "4c", 0, 0.5, 0], ["O", "4e", 0, 0, 0.1633]], "relaxed_in": "r²SCAN", "starting_structure": "a calculated one from the Materials Project"}, "ground_state": {"method": "r²SCAN", "program": "dft", "energy_above_hull_meV_per_atom": 6, "band_gap_eV": 3.58, "band_gap_with_spin_orbit_eV": 3.59, "magnetic_order": "none"}, "notes_on_the_results": {"notes": ["On 75 k-points, with the screening and the empty bands cut off at 100 eV, G₀W₀'s gap is an unconverged 4.87 eV. Extrapolating the mesh, from 32 and 75 points, changes that by 0.00 eV. Extrapolating the basis, by runs with harder PAW files and cutoffs of up to 260 eV on a coarser mesh, and by a remainder that is fitted to higher cutoffs in small cells, changes it by +0.29 eV. The numerical error is about ±0.07 eV, mostly from the basis.", "Spin–orbit coupling changes r²SCAN's gap by under 0.02 eV.", "The remaining notes are on the crystal's structure and ground state.", "The crystal lies 6 meV per atom above another structure of this formula, one from the Materials Project in space group P4_2/ncm."]}, "run_times": {"this_property": ["G₀W₀@r²SCAN quasiparticle energies with their ground state, 6 runs (7 atoms): from 9 s (16 k-points, 265 bands, 100 eV screening cutoff) to 63 s (16 k-points, 1,022 bands, 260 eV screening cutoff) on 4 vCPUs (AMD EPYC), summing to 2.5 min.", "r²SCAN single point with band energies (7 atoms, 100 k-points, bands at 11 k-points): 7 s on 4 vCPUs (AMD EPYC).", "r²SCAN+SOC single point with band energies (7 atoms, 100 k-points, with a search for the band edges over many further k-points): 8 s on 16 vCPUs (AMD EPYC).", "Together these used 13 vCPU-minutes."]}}